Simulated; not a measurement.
{"formula": "BaCo3(P2O7)2", "space_group": "P2_1/c", "property": "band gap", "method": {"name": "HSE06, without phonons or spin–orbit coupling", "program": "dft", "known_error": "In our tests on 44 magnetic insulators of 3d metals, HSE06 missed the measured gap, mostly an edge of absorption, by 0.7 eV on average, and was usually too wide."}, "notes": ["Excitations within a partly filled d shell can absorb light far below this gap.", "Coordinates of k are in the reciprocal axes of the conventional cell.", "The remaining notes are on the crystal's structure and ground state.", "r²SCAN+U can choose the wrong magnetic order, or give one to a crystal that really has none."], "values": {"band_gap_eV": 4.84, "gap_type": "indirect, but nearly direct", "valence_top_at": "zone-boundary point k = (0.5, 0, 0)", "conduction_bottom_at": "Γ", "least_direct_gap_eV": 4.86, "least_direct_gap_at": "zone-boundary point k = (0.5, 0, 0)", "sizes_of_the_largest_moments_within_atomic_spheres_μB": {"Co": 2.66}}, "structure": {"cell": {"a": 7.598, "b": 7.847, "c": 9.68, "beta": 112.83}, "sites": [["Ba", "2a", 0, 0, 0], ["Co", "2b", 0.5, 0, 0], ["Co", "4e", 0.3158, 0.123, 0.4739], ["P", "4e", 0.1103, 0.0478, 0.6991], ["P", "4e", 0.3996, 0.703, 0.1964], ["O", "4e", 0.0897, 0.5076, 0.8105], ["O", "4e", 0.1265, 0.165, 0.5812], ["O", "4e", 0.1926, 0.6358, 0.1792], ["O", "4e", 0.2343, 0.1106, 0.8586], ["O", "4e", 0.361, 0.6268, 0.6176], ["O", "4e", 0.4784, 0.5765, 0.1149], ["O", "4e", 0.49, 0.2078, 0.134]], "relaxed_in": "r²SCAN+U (U = 2.3 eV on Co)", "starting_structure": "a measured one from the Crystallography Open Database"}, "ground_state": {"method": "r²SCAN+U", "program": "dft", "energy_above_hull_meV_per_atom": 0, "band_gap_eV": 3.63, "magnetic_order": "antiferromagnetic"}, "run_times": {"this_property": ["HSE06 single point with band energies (44 atoms, 12 k-points, bands at 7 k-points, spin-polarised): 2.9 min on 16 vCPUs (AMD EPYC)."]}}